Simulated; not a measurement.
{"formula": "CsCrTe2O8", "space_group": "P-3", "property": "effective masses", "method": {"name": "r²SCAN without spin–orbit coupling or phonons, as the bare bands' conductivity masses, averaged over each edge's carriers at 300 K", "program": "The DFT code and BoltzTraP2 26.3.1", "known_error": "We have no test on magnets or on bands as narrow as its holes', whose masses depend strongly on the functional, and whose real carriers often hop as small polarons."}, "notes": ["A carrier's mass is the harmonic mean over directions.", "The distance to the next band is the least at one k-point, among the states within 0.1 eV of the edge.", "The masses are averaged over magnetic domains.", "The moments are held in their order, which a real crystal may have lost at 300 K. Another order, even of nearly the same energy, can halve or double a heavy mass.", "Values are capped at 50 mₑ. A heavier mass is only rough, and the interpolation's noise can make it far too light.", "The remaining notes are on the crystal's structure and ground state.", "r²SCAN can choose the wrong magnetic order, or give one to a crystal that really has none."], "caution": "Some of these results are doubtful; see the notes after them.", "values": {"electron_mass_mₑ": 0.7, "electron_masses_by_direction_mₑ": {"in the ab plane": 0.59, "along c": 1.1}, "electron_density_of_states_mass_mₑ": 0.69, "effective_density_of_conduction_states_at_300_K_per_cm3": 1.4e+19, "distance_to_the_next_conduction_band_of_its_spin_eV": 0.44, "hole_mass_mₑ": 17, "hole_masses_by_direction_mₑ": {"in the ab plane": 11, "along c": "over 50"}, "hole_density_of_states_mass_mₑ": 12, "effective_density_of_valence_states_at_300_K_per_cm3": 1.1e+21, "distance_to_the_next_valence_band_of_its_spin_eV": 0.13}, "structure": {"cell": {"a": 5.188, "c": 9.282}, "sites": [["Cs", "1a", 0, 0, 0], ["Cr", "1b", 0, 0, 0.5], ["Te", "2d", "1/3", "2/3", 0.3172], ["O", "2d", "1/3", "2/3", 0.1237], ["O", "6g", 0.0134, 0.3125, 0.3752]], "relaxed_in": "r²SCAN", "starting_structure": "a calculated one from the Alexandria database"}, "ground_state": {"method": "r²SCAN", "program": "dft", "energy_above_hull_meV_per_atom": 177, "magnetic_order": "antiferromagnetic"}, "notes_on_the_results": {"notes": ["Holes: 11.1 mₑ in the ab plane and 3200 along c, with a harmonic mean of 16.7. Their density-of-states mass, with all bands and valleys, is 12.4 mₑ. At the edge's own wavevector, the next band of its spin lies 0.28 eV lower. Among the states within 0.1 eV of the edge, that vertical distance falls to about 0.13 eV.", "The gap of these bands, 1.69 eV, is well under HSE06's, 3.46, but HSE06 can overstate the gaps of such compounds, so either may be the nearer.", "The magnetic cell is twice as large as the crystal's primitive cell. That folds the bands, so the next band can be the same one, brought from another wavevector.", "The remaining notes are on the crystal's structure and ground state.", "Without a U, the gap in r²SCAN of a compound with moments on an open d shell can be several times too narrow."]}, "run_times": {"this_property": ["r²SCAN single point with band energies, 5 runs (24 atoms, 128 k-points, spin-polarised): from 60 s (bands at 68 k-points) to 3.1 min (bands at 320 k-points) on 16 vCPUs (Intel Xeon), summing to 9.0 min.", "BoltzTraP2, band interpolation and Boltzmann transport (24 atoms, 8 bands, 564 irreducible k-points): 6 s on 4 vCPUs (AMD EPYC).", "Together these used 2.4 vCPU-hours."]}}